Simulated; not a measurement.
{"material": "amorphous HfSiO₄ on 4H-SiC", "family": "amorphous insulators on GaN and silicon carbide", "design": {"channel": "4H-SiC", "host": "Hf", "guest": "Si", "share": 0.5, "nitrogen": 0}, "what": "one cell of amorphous HfSiO₄", "formula": "Hf18O72Si18", "method": "Quenched from the melt with the learned potential PET-MAD, which also gave the vibrations, and relaxed with its cell in r²SCAN (our DFT code). The gap with vibrations is from one snapshot, so its difference from the gap at rest is noisy. A gap is at Γ. It passes over one filled level for every 20 anions, and up to as many empty ones that are spread over fewer than ten atoms. The optical permittivity is from r²SCAN in VASP.", "check_against_measurements": {"summary": "Barriers for holes were compared with 18 photoemission values from three groups, mostly of simple oxides on GaN. A change of insulator within one group's values was 0.63 eV off, against 1.03 eV for predicting no change, but among the metal oxides alone it was hardly better than predicting no change. Barriers for electrons failed the same check (1.6 eV off, no better than no change), and oxynitrides, the interface's own dipole and the other properties are unchecked.", "properties": {"barrier for holes": {"bar": "missed, with an error in a change of 0.63 eV, where 0.5 was allowed and predicting no change gives 1.03", "least_change_taken_as_resolved": "0.65 eV"}}, "failed": {"barrier for electrons": "an error in a change of 1.63 eV, against a bar of 0.50 and 1.60 for predicting no change"}}, "known_limit": "Against 12 measured cases on GaN and SiC, ten of this method's conduction edges were within about 0.8 eV, as often high as low. MgO's was about 3 eV too low, and that of an oxide of Al and Ti 1.5 eV too high. So a change in the barrier for electrons between insulators was no better than predicting none.", "caveats": ["By our own rule, a cell is partly crystallised if its cations' strongest Bragg peak is over half a perfect crystal's. Glassy ones have 0.15 to 0.4 of it, and some lie between.", "The hybrid's gaps of these glasses can miss those of real films by about 2 eV either way. Silica's is 9.9 eV against a measured 8.9 (Afanas'ev and Stesmans, 2000), and MgO's barriers on GaN are 2.3 eV for holes and 0.1 for electrons, against a measured 1.2 and 2.8 (Supardan and colleagues, 2019)."], "quench_ps": 13.8, "partly_crystallised": false, "density_g_cm3": 5.346, "optical_permittivity_zz": 2.984, "gap_ev": {"r2scan": 4.595, "hse06": 5.737, "dielectric_dependent_pbe0": 7.352, "dielectric_dependent_pbe0_with_vibrations": 7.455}, "cations": {"Hf": {"anions_around": 5.722, "median_bond_angstrom": 2.074}, "Si": {"anions_around": 4.0, "median_bond_angstrom": 1.624}}, "largest_force_left_ev_angstrom": 0.027, "structure_from_learned_potential": {"lattice_angstrom": [[11.556, 0.0, 0.0], [0.0, 11.556, 0.0], [0.0, 0.0, 11.556]], "sites_fractional": [["O", 0.2681, 0.1449, 0.0399], ["O", 0.9232, 0.7431, 0.0287], ["Hf", 0.9697, 0.0199, 0.8118], ["O", 0.0111, 0.7874, 0.2601], ["O", 0.0038, 0.4538, 0.6683], ["O", 0.3468, 0.5648, 0.9101], ["O", 0.0762, 0.0686, 0.1373], ["O", 0.7297, 0.7014, 0.9199], ["O", 0.4205, 0.2662, 0.5832], ["Si", 0.7708, 0.176, 0.6788], ["O", 0.0254, 0.273, 0.46], ["Si", 0.9436, 0.8254, 0.3756], ["O", 0.4169, 0.5929, 0.688], ["O", 0.9259, 0.685, 0.8058], ["O", 0.4715, 0.0597, 0.4469], ["O", 0.8514, 0.7222, 0.4022], ["O", 0.9274, 0.1612, 0.278], ["O", 0.5234, 0.2839, 0.8795], ["Si", 0.6145, 0.4555, 0.3826], ["O", 0.8283, 0.0579, 0.7127], ["O", 0.3267, 0.1902, 0.7854], ["O", 0.7665, 0.2704, 0.7893], ["Si", 0.5558, 0.569, 0.6924], ["Hf", 0.0216, 0.2941, 0.6394], ["Si", 0.3207, 0.2807, 0.6804], ["Hf", 0.7166, 0.9967, 0.9688], ["O", 0.0229, 0.5139, 0.179], ["O", 0.983, 0.2761, 0.0791], ["Si", 0.1162, 0.9355, 0.553], ["O", 0.7067, 0.5534, 0.4198], ["Si", 0.7532, 0.6526, 0.3291], ["Si", 0.8586, 0.7545, 0.9074], ["Si", 0.1734, 0.0356, 0.0408], ["Hf", 0.7555, 0.4344, 0.1589], ["Hf", 0.6421, 0.3856, 0.8385], ["O", 0.483, 0.482, 0.4282], ["O", 0.6657, 0.8681, 0.0647], ["O", 0.1934, 0.6039, 0.7452], ["O", 0.3064, 0.4069, 0.7413], ["Hf", 0.2854, 0.7571, 0.4474], ["O", 0.1061, 0.0157, 0.9215], ["O", 0.8556, 0.1068, 0.9545], ["Si", 0.5024, 0.907, 0.8234], ["Hf", 0.5583, 0.1997, 0.5036], ["O", 0.5431, 0.6143, 0.0449], ["O", 0.4777, 0.8895, 0.6878], ["O", 0.8521, 0.2506, 0.5873], ["Hf", 0.8895, 0.273, 0.922], ["Hf", 0.8499, 0.2542, 0.399], ["O", 0.5334, 0.1696, 0.27], ["Hf", 0.035, 0.6768, 0.1328], ["O", 0.9936, 0.2017, 0.7876], ["O", 0.0891, 0.5846, 0.9736], ["Hf", 0.5711, 0.8476, 0.2021], ["O", 0.2364, 0.9177, 0.0851], ["O", 0.1463, 0.0527, 0.4771], ["O", 0.6273, 0.9711, 0.8324], ["O", 0.6188, 0.6745, 0.63], ["Si", 0.3153, 0.5436, 0.774], ["Si", 0.5943, 0.675, 0.9297], ["O", 0.4524, 0.265, 0.0949], ["O", 0.2973, 0.3542, 0.3702], ["O", 0.0387, 0.8419, 0.4778], ["O", 0.5805, 0.0991, 0.0384], ["O", 0.6087, 0.451, 0.2428], ["O", 0.0538, 0.9702, 0.6724], ["Si", 0.3565, 0.4842, 0.3676], ["Hf", 0.3099, 0.3005, 0.1907], ["O", 0.6952, 0.2662, 0.1348], ["O", 0.0072, 0.4028, 0.8925], ["O", 0.6407, 0.732, 0.3038], ["O", 0.4486, 0.7816, 0.4465], ["O", 0.4107, 0.7599, 0.1444], ["Si", 0.0247, 0.1878, 0.1855], ["O", 0.7318, 0.1232, 0.4264], ["Hf", 0.3706, 0.5923, 0.0771], ["Hf", 0.5641, 0.8209, 0.5611], ["O", 0.2173, 0.6938, 0.1258], ["Hf", 0.0854, 0.4287, 0.0496], ["O", 0.4132, 0.989, 0.8915], ["Hf", 0.4114, 0.1554, 0.9304], ["O", 0.7988, 0.6, 0.2071], ["O", 0.5862, 0.5653, 0.8359], ["O", 0.2519, 0.4057, 0.066], ["O", 0.8424, 0.3806, 0.2909], ["Si", 0.5751, 0.2017, 0.137], ["O", 0.873, 0.9464, 0.3697], ["O", 0.6554, 0.3312, 0.4362], ["Si", 0.7404, 0.9855, 0.3938], ["O", 0.6898, 0.9153, 0.5038], ["O", 0.6029, 0.4387, 0.6744], ["O", 0.1347, 0.2611, 0.2423], ["O", 0.5118, 0.7778, 0.8833], ["O", 0.2492, 0.8335, 0.3032], ["O", 0.3129, 0.1442, 0.3016], ["O", 0.2324, 0.8595, 0.5714], ["Hf", 0.1847, 0.2087, 0.4242], ["O", 0.1987, 0.263, 0.6017], ["O", 0.3719, 0.4869, 0.2241], ["Hf", 0.0397, 0.5593, 0.8038], ["O", 0.6369, 0.1649, 0.6451], ["O", 0.7697, 0.4055, 0.97], ["O", 0.4357, 0.9603, 0.232], ["Si", 0.2819, 0.8174, 0.1694], ["O", 0.2777, 0.5854, 0.419], ["O", 0.6641, 0.968, 0.2798], ["Si", 0.4357, 0.0719, 0.3123], ["O", 0.8544, 0.8938, 0.8823]]}, "structure_after_r2scan": {"lattice_angstrom": [[11.259, -0.183, 0.417], [-0.183, 11.829, 0.103], [0.417, 0.103, 11.377]], "sites_fractional": [["O", 0.2865, 0.1303, 0.0363], ["O", 0.919, 0.7377, 0.0209], ["Hf", 0.98, 0.0305, 0.8208], ["O", 0.0025, 0.7807, 0.2511], ["O", 0.9941, 0.4589, 0.6577], ["O", 0.3366, 0.5682, 0.9004], ["O", 0.0835, 0.0644, 0.1419], ["O", 0.7135, 0.732, 0.9308], ["O", 0.4218, 0.2839, 0.5893], ["Si", 0.7584, 0.1742, 0.7057], ["O", 0.026, 0.2715, 0.4646], ["Si", 0.9344, 0.8317, 0.3666], ["O", 0.4263, 0.5777, 0.6758], ["O", 0.9123, 0.6809, 0.799], ["O", 0.4686, 0.0809, 0.45], ["O", 0.8305, 0.7356, 0.4065], ["O", 0.9299, 0.1631, 0.28], ["O", 0.5149, 0.3099, 0.8777], ["Si", 0.6213, 0.4471, 0.3808], ["O", 0.8139, 0.0651, 0.7554], ["O", 0.3193, 0.1952, 0.7881], ["O", 0.7583, 0.274, 0.8086], ["Si", 0.5704, 0.5723, 0.6769], ["Hf", 0.0131, 0.3005, 0.6452], ["Si", 0.3099, 0.2871, 0.6855], ["Hf", 0.7183, 0.9886, 0.9611], ["O", 0.9869, 0.4852, 0.1437], ["O", 0.0044, 0.267, 0.0707], ["Si", 0.1069, 0.9386, 0.5444], ["O", 0.7148, 0.5435, 0.4182], ["Si", 0.7513, 0.6513, 0.3306], ["Si", 0.8549, 0.7581, 0.9023], ["Si", 0.1834, 0.0263, 0.0413], ["Hf", 0.7885, 0.4395, 0.1559], ["Hf", 0.6481, 0.4064, 0.8428], ["O", 0.4869, 0.4799, 0.4275], ["O", 0.6545, 0.9012, 0.1007], ["O", 0.1936, 0.606, 0.7276], ["O", 0.2828, 0.4078, 0.747], ["Hf", 0.284, 0.7521, 0.4541], ["O", 0.1177, 0.0128, 0.9214], ["O", 0.8596, 0.1016, 0.9715], ["Si", 0.4982, 0.8976, 0.8133], ["Hf", 0.559, 0.1999, 0.5256], ["O", 0.5306, 0.6067, 0.0347], ["O", 0.4805, 0.8743, 0.6759], ["O", 0.8434, 0.2414, 0.6006], ["Hf", 0.8766, 0.2676, 0.9412], ["Hf", 0.8526, 0.2502, 0.4063], ["O", 0.5725, 0.1431, 0.2438], ["Hf", 0.0049, 0.6595, 0.1312], ["O", 0.9924, 0.2049, 0.7953], ["O", 0.0851, 0.5835, 0.9598], ["Hf", 0.549, 0.8399, 0.2316], ["O", 0.2337, 0.9065, 0.0877], ["O", 0.1511, 0.0519, 0.4654], ["O", 0.6317, 0.9393, 0.8312], ["O", 0.6259, 0.6781, 0.6015], ["Si", 0.3111, 0.543, 0.7651], ["Si", 0.581, 0.6818, 0.9218], ["O", 0.4766, 0.2772, 0.1065], ["O", 0.2938, 0.3612, 0.3774], ["O", 0.0193, 0.856, 0.4723], ["O", 0.5915, 0.1167, 0.0034], ["O", 0.629, 0.4426, 0.2383], ["O", 0.0437, 0.9818, 0.6662], ["Si", 0.3584, 0.4878, 0.3741], ["Hf", 0.3253, 0.3171, 0.1942], ["O", 0.7299, 0.2661, 0.0997], ["O", 0.0053, 0.3989, 0.8786], ["O", 0.6339, 0.7065, 0.2882], ["O", 0.4504, 0.7864, 0.4304], ["O", 0.4005, 0.7552, 0.1504], ["Si", 0.037, 0.1847, 0.1834], ["O", 0.7284, 0.1181, 0.4345], ["Hf", 0.3556, 0.5884, 0.0716], ["Hf", 0.5801, 0.8259, 0.5404], ["O", 0.199, 0.6822, 0.1271], ["Hf", 0.0943, 0.4262, 0.0212], ["O", 0.4156, 0.9945, 0.869], ["Hf", 0.4223, 0.1552, 0.9148], ["O", 0.8273, 0.6068, 0.2127], ["O", 0.5983, 0.5847, 0.82], ["O", 0.2619, 0.417, 0.0673], ["O", 0.8458, 0.3722, 0.2962], ["Si", 0.5985, 0.2044, 0.1151], ["O", 0.865, 0.9489, 0.3472], ["O", 0.6534, 0.3253, 0.4392], ["Si", 0.7435, 0.982, 0.4218], ["O", 0.7254, 0.9239, 0.5517], ["O", 0.6276, 0.4486, 0.6704], ["O", 0.1472, 0.2543, 0.2423], ["O", 0.4863, 0.7737, 0.8854], ["O", 0.2319, 0.8139, 0.3101], ["O", 0.3387, 0.1672, 0.2987], ["O", 0.2159, 0.8575, 0.5688], ["Hf", 0.1893, 0.2098, 0.4248], ["O", 0.193, 0.2605, 0.6057], ["O", 0.376, 0.4947, 0.2278], ["Hf", 0.0304, 0.5607, 0.7915], ["O", 0.6221, 0.1583, 0.6743], ["O", 0.7775, 0.4313, 0.9669], ["O", 0.4279, 0.9635, 0.2501], ["Si", 0.264, 0.8022, 0.1713], ["O", 0.2788, 0.5835, 0.4323], ["O", 0.6295, 0.9217, 0.3653], ["Si", 0.4504, 0.0818, 0.3095], ["O", 0.8676, 0.8944, 0.8837]]}, "run_times": ["r²SCAN and HSE06 on the channel's crystal in our DFT code (8 atoms): 8 s on 16 vCPUs (Intel Xeon).", "melt, quench and vibrations of the glass with PET-MAD, 6 runs (108 atoms): 848 to 2,033 s each on 4 vCPUs (AMD EPYC, Intel Xeon).", "r²SCAN relaxation of the glass in our DFT code, 6 runs (108 atoms): 125 to 521 s each on 16 vCPUs (AMD EPYC, Intel Xeon).", "levels of the glass in our DFT code, once with HSE06 and twice with dielectric-dependent PBE0, 6 runs (108 atoms): 339 to 556 s each on 16 vCPUs (AMD EPYC).", "melt and quench of the insulator on the channel with PET-MAD, 10 runs (282 atoms): 661 to 1,639 s each on 16 vCPUs (AMD EPYC, Intel Xeon).", "r²SCAN relaxation of the stack in our DFT code, 10 runs (378 atoms): 172 to 456 s each on 16 vCPUs (AMD EPYC, Intel Xeon)."]}